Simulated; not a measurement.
{"formula": "PbSn2GeBr8", "space_group": "P2/m", "property": "refractive index and optical absorption", "method": {"name": "r²SCAN+rVV10 by independent particles, moved to HSE06's gap, without excitons, local fields, phonons or spin–orbit coupling", "program": "dft", "known_error": "In our tests on 54 crystals with direct gaps over 1.2 eV, it missed the refractive index measured below the gap by 3% on average, while Abbe numbers were about a quarter too high, and absorption near the edge was often only half the measured."}, "notes": ["If p, d or f levels of Pb form a band edge, spin–orbit coupling mixes them, which can shrink the spread between polarisations.", "The onsets share the error of HSE06's gap. In our tests on ten halides of Tl or Pb, HSE06 without spin–orbit coupling missed the measured gap by 0.3 eV on average, either way.", "In our tests on five halides of Tl or Pb, HSE06's gap with the coupling was 0.4 to 1.0 eV narrower than the measured one.", "The remaining notes are on the crystal's structure and ground state.", "Without spin–orbit coupling, the gap in r²SCAN+rVV10 of a compound of Pb, Bi or Po can be far wider than the real one, as it is in PbTe and Bi₂Te₃.", "With spin–orbit coupling a gap in r²SCAN+rVV10 is usually too narrow, so it needn't be nearer the real one than the gap without."], "caution": "Some of these results are doubtful; see the notes after them.", "structure": {"cell": {"a": 6.677, "b": 8.572, "c": 7.014, "beta": 90.16}, "sites": [["Pb", "1a", 0, 0, 0], ["Sn", "2l", 0.5, 0.2589, 0.5], ["Ge", "1b", 0, 0.5, 0], ["Br", "2m", 0.2503, 0, 0.6435], ["Br", "2n", 0.2328, 0.5, 0.6677], ["Br", "4o", 0.2501, 0.2672, 0.1499]], "relaxed_in": "r²SCAN+rVV10", "starting_structure": "a calculated one from the Alexandria database"}, "values": {"refractive_index_at_long_wavelengths": 2.39, "electronic_permittivity": 5.71, "refractive_index_at_589_nm": 2.63, "refractive_index_at_589_nm_by_polarisation": {"along b": 2.52, "at 6° from c": 2.68, "nearly perpendicular to the bc plane": 2.7}, "birefringence_at_long_wavelengths": 0.069, "birefringence_at_589_nm": 0.175, "abbe_number": null, "onset_of_direct_absorption_at_1_per_μm_eV": 2.54, "onset_above_band_gap_eV": 0.43, "onset_of_direct_absorption_at_10_per_μm_eV": 2.88, "direct_absorption_at_589_nm_per_μm": 0, "efficiency_of_an_ideal_solar_cell_0.5_μm_thick_by_direct_absorption_percent": 9.5}, "ground_state": {"method": "r²SCAN+rVV10", "program": "dft", "energy_above_hull_meV_per_atom": 54, "magnetic_order": "none"}, "notes_on_the_results": {"notes": ["Every transition is moved up by 0.38 eV, which makes the least direct gap 2.46 eV, as in HSE06. The band gap in HSE06 is 2.10 eV, and without phonons nothing is absorbed between the two.", "The transition across r²SCAN+rVV10's least direct gap, at Γ, is allowed: its Kane energy 2|p|²/m is 1.43 eV, as a mean over polarisations.", "Some polarisation reaches 1 per μm at 2.47 eV, and at 2.77 eV all of them do, a spread of 0.30 eV. The first polarisation lies nearly perpendicular to the bc plane and the last along b, 90° apart.", "Up to 9 eV, the mean ε₂, smoothed by 0.1 eV, has a peak of 11 at 5.3 eV.", "The mean index rises by 0.3145 from 656 to 486 nm, for an Abbe number of 5.2, which doesn't count, since the crystal absorbs at or near those wavelengths.", "Sunlight (AM1.5G) offers 12.4 mA/cm² above the band gap of 2.10 eV, of which a film 500 nm thick on a mirror, with no reflection at its front, absorbs 5.8 by direct transitions. With only the radiative loss of a perfect absorber with that gap, a film's efficiency would be 9.5%. With so indirect a gap a real film also absorbs with a phonon's help, as silicon does, and could be far more efficient.", "Spin–orbit coupling, which is left out, narrows the least direct gap by 0.28 eV, and may move the onsets by as much."]}, "run_times": {"this_property": ["HSE06 single point with band energies (12 atoms, 36 k-points, bands at 5 k-points): 23 s on 16 vCPUs (Intel Xeon).", "r²SCAN+rVV10 single point with independent-particle optics (12 atoms, 48 k-points, 24-point k-mesh for the optics, 126 bands, k·p interpolation between the k-points): 1.9 min on 4 vCPUs (Intel Xeon).", "r²SCAN+rVV10 single point with independent-particle optics (12 atoms, 48 k-points, 1 k-point for the optics, 25 empty bands): 50 s on 4 vCPUs (Intel Xeon).", "Together these used 17 vCPU-minutes."]}}